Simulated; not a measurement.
{"material": "A free film of monoclinic (P2₁/c) HfO2 with (-101) faces, 8 layers of cations thick, in a 1×2 cell, at its crystal's own lattice, bare", "series": ["A free film of monoclinic (P2₁/c) HfO2 with (-101) faces, 8 layers of cations thick, at its crystal's own lattice, bare. What changes is the cell, in which a larger one allows more reconstructions.", "A free film of a compound in the phase monoclinic (P2₁/c) with (-101) faces, 8 layers of cations thick, in a 1×2 cell, at its crystal's own lattice, bare. What changes is the compound."], "method": "Plane-wave PAW DFT in VASP 6.6.1, with static nuclei and a 600 eV cutoff, on a neutral periodic film of Hf32O64 with 14 Å of vacuum and a dipole correction. It was cut from the crystal's r²SCAN+rVV10 structure (indexed on a cell of 5.087, 5.183 and 5.249 Å at 90.0°, 99.3° and 90.0°), with a face of 5.183 × 13.386 Å at 90.0°. Energies are on a 2×1 k-mesh that is shifted off Γ. Levels are on a 2×1 one with Γ, which can miss a band's edge, and so are HSE06's energies, as differences from r²SCAN+rVV10's. One-shot HSE06 is HSE06's energy and levels on r²SCAN+rVV10's orbitals, without self-consistency. There is no vibrational energy, substrate or electrode. The learned potential PET-MAD, with an electrostatic term of ours, relaxed 597 arrangements of a face on 2 cuts of the crystal, with the inside held, and then 35 whole films. It also relaxed 3 starts made from the forms that like films take at another thickness or strain, in a smaller cell or in a like compound. With steps from PET-MAD, r²SCAN+rVV10 relaxed 1 structure. No larger cell was searched, and no other phase unless this film or a like one fell into it. Every atom was free, with no symmetry. The other functionals' values are single points on that structure and on its crystal's. By our own marks, a film keeps its phase if at most a twentieth of its middle layers' bonds break, as few are new, and as vectors they lie within 0.42 Å of the crystal's on average. A bond that moves by over 1.2 Å counts as broken.", "known_errors": ["r²SCAN+rVV10's bare surface energies, as means over Wulff shapes, against 17 measured on oxides, nearly all by calorimetry on powders: 28% off on average (our mark is 25%), and 7 are too large in size; the changes between them are 79% off (mark 50%), and 37 of 49 go the right way. This missed our marks. The measurements disagree too: monoclinic ZrO2 has 3.45 J/m² by its heat of solution (Radha et al., 2009), and 1.93 by that of adsorbing water (Drazin and Castro, 2015).", "r²SCAN+rVV10's shifts of the outer atoms, against 18 from diffraction on TiO2, Al2O3, MgO and ZnO: 64% off on average (our mark is 40%), and 12 are too large in size; 16 of 18 have the right sign. This missed our marks.", "The crystals' ionisation energies in HSE06, one-shot or self-consistent, against 9 from photoemission on oxides and GaN: 7% off on average (our mark is 10%), and 3 are too large in size; the changes between them are 71% off (mark 50%), and 24 of 27 go the right way. This missed our marks.", "A search with twice the effort, from another seed, found a lower form, by over 0.02 J/m², in 0 of 40 bare films that keep their phase. The largest gain was 0.00 J/m², or 0% of their mean surface energy.", "The records give the forms so found, but a film with no such start may have missed as much.", "In PBEsol, Quantum ESPRESSO's energies for each area differ from VASP's by 1.1% on average, in 82 of our bare films.", "On average over the 348 of our bare HfO2 films that had both, one-shot HSE06 differs from self-consistent HSE06 by 0.3% in the energy for each area, +0.05 eV (+0.6%) in the ionisation energy and +0.13 eV (+2.5%) in the gap.", "Another code, our DFT code, with its own PAW files, puts the polar, antipolar and tetragonal crystals' r²SCAN+rVV10 energies over the monoclinic's within 2.1 meV per cation of VASP's, and within 3.5%."], "thickness_at_the_crystal's_density_nm": 1.57, "r²SCAN+rVV10_phase": "Of the 156 bonds that its middle has as cut, it has broken 0, and it has made 0 new. As vectors they lie 0.08 Å from the crystal's. The coordination there is 6.7. So it keeps its phase.", "energies": {"about": "The film's energy over that of its crystal, for the area of its two faces, so it's their mean.", "surface_energy_J_per_m2": {"r²SCAN+rVV10": 1.851, "r²SCAN": 1.618, "PBEsol": 1.497, "LDA": 1.711, "one-shot HSE06": 1.473, "spread_as_percent_of_the_main_value": 20}, "the_compound's_usual_phase": "monoclinic (P2₁/c)", "the_film's_energy_over_that_phase's_crystal_meV_per_cation": {"r²SCAN+rVV10": 500.8, "r²SCAN": 437.8, "PBEsol": 405.1, "LDA": 463.2, "one-shot HSE06": 398.7}}, "r²SCAN+rVV10_stress": {"about": "The film's stress beyond its crystal's, as the mean of its two faces. It's positive where a face would shrink, and x is along the cell's first axis.", "surface_stress_N_per_m": {"xx": -2.32, "yy": 5.34, "xy": 0.0}}, "levels_eV": {"the_top's_vacuum_over_the_bottom's": {"r²SCAN+rVV10": 0.0, "r²SCAN": 0.0, "PBEsol": 0.0, "LDA": 0.0}, "about_the_edges": "Against the vacuum beside each face. The film's own edges are its last filled and first empty levels, wherever in the film they lie. The crystal's edges are those of the bulk, placed by the mean potential at the middle layers' cations, so they leave out surface states and confinement.", "the_film's_own_edges": {"r²SCAN+rVV10": {"top": {"ionisation_energy": 6.9, "electron_affinity": 2.35}, "bottom": {"ionisation_energy": 6.9, "electron_affinity": 2.35}, "gap": 4.55}, "one-shot HSE06": {"top": {"ionisation_energy": 7.66, "electron_affinity": 1.9}, "bottom": {"ionisation_energy": 7.65, "electron_affinity": 1.89}, "gap": 5.76}}, "the_crystal's_edges": {"r²SCAN+rVV10": {"top": {"ionisation_energy": 7.04, "electron_affinity": 2.48}, "bottom": {"ionisation_energy": 7.04, "electron_affinity": 2.48}, "gap": 4.55}, "one-shot HSE06": {"top": {"ionisation_energy": 7.77, "electron_affinity": 2.02}, "bottom": {"ionisation_energy": 7.77, "electron_affinity": 2.02}, "gap": 5.75}}}, "r²SCAN+rVV10_structure": {"about": "Coordinations are Hoppe's effective ones, with their weighted bond lengths. An anion's charge is Bader's, with its hydrogens'. A face's anions are those down to 1.2 Å under its outer layer of cations.", "space_group_within_0.05_A": "P2_1", "its_cut_leaves_two_like_faces": true, "the_crystal": {"coordination": 6.8, "bond_A": 2.125, "bader_charge_e": 2.65, "anions": ["8 O on 3 cations at 2.08 Å, -1.30 e", "8 O on 4 cations at 2.19 Å, -1.35 e"]}, "layers_of_cations_from_the_top": {"coordination": [5.0, 6.8, 6.7, 6.8, 6.8, 6.7, 6.8, 5.0], "bond_A": [2.061, 2.122, 2.13, 2.126, 2.126, 2.13, 2.122, 2.061], "bader_charge_e": [2.58, 2.65, 2.65, 2.65, 2.65, 2.65, 2.65, 2.58]}, "spacings_between_them_A": [1.782, 1.948, 1.983, 1.941, 1.983, 1.949, 1.783], "their_changes_from_the_crystal's_percent": [-9.5, -1.0, 0.7, -1.4, 0.7, -1.0, -9.4], "each_face's_anions_and_any_foreign_ones_inside": {"top": ["2 O on 2 cations at 2.01 Å, -1.27 e", "6 O on 3 cations at 2.10 Å, -1.31 e"], "bottom": ["2 O on 2 cations at 2.01 Å, -1.27 e", "6 O on 3 cations at 2.10 Å, -1.31 e"]}, "cell_A": [[5.183, 0.0, 0.0], [0.0, 13.386, 0.0], [0.0, 0.0, 29.7]], "fractional_positions": {"O": "0.9829 0.9169 0.7636; 0.9830 0.4169 0.7636; 0.7695 0.1939 0.7345; 0.7695 0.6939 0.7345; 0.2387 0.1672 0.7262; 0.2387 0.6672 0.7262; 0.6321 0.5287 0.6995; 0.6321 0.0287 0.6995; 0.1230 0.9632 0.6843; 0.1229 0.4632 0.6843; 0.7381 0.8247 0.6708; 0.7381 0.3247 0.6708; 0.2640 0.2936 0.6613; 0.2640 0.7936 0.6613; 0.8637 0.6613 0.6344; 0.8637 0.1613 0.6344; 0.3729 0.0856 0.6292; 0.3729 0.5856 0.6292; 0.7649 0.9526 0.6033; 0.7649 0.4526 0.6033; 0.2445 0.9182 0.5923; 0.2445 0.4182 0.5923; 0.6548 0.7901 0.5661; 0.6548 0.2901 0.5661; 0.1523 0.2116 0.5661; 0.1523 0.7116 0.5661; 0.7483 0.0828 0.5381; 0.7483 0.5828 0.5381; 0.2657 0.0489 0.5280; 0.2657 0.5489 0.5280; 0.3570 0.8398 0.5003; 0.3570 0.3398 0.5003; 0.8570 0.9198 0.4998; 0.8570 0.4198 0.4998; 0.7656 0.7107 0.4721; 0.7657 0.2107 0.4721; 0.2482 0.1768 0.4619; 0.2482 0.6768 0.4619; 0.6522 0.5480 0.4340; 0.6522 0.0480 0.4340; 0.1546 0.9695 0.4339; 0.1546 0.4695 0.4339; 0.7443 0.8414 0.4077; 0.7443 0.3414 0.4077; 0.2647 0.8069 0.3967; 0.2647 0.3069 0.3967; 0.8725 0.6741 0.3708; 0.8725 0.1741 0.3708; 0.3633 0.0983 0.3657; 0.3633 0.5983 0.3657; 0.7638 0.4660 0.3388; 0.7638 0.9660 0.3388; 0.2379 0.4349 0.3292; 0.2379 0.9349 0.3292; 0.6229 0.7965 0.3157; 0.6229 0.2965 0.3157; 0.1319 0.2309 0.3005; 0.1319 0.7309 0.3005; 0.7383 0.0925 0.2739; 0.7383 0.5925 0.2739; 0.2691 0.5657 0.2656; 0.2691 0.0657 0.2656; 0.4824 0.8428 0.2364; 0.4824 0.3428 0.2364", "Hf": "0.9715 0.0485 0.7307; 0.9715 0.5485 0.7307; 0.0195 0.8045 0.7195; 0.0195 0.3045 0.7195; 0.5327 0.1780 0.6776; 0.5327 0.6780 0.6776; 0.4646 0.9382 0.6526; 0.4646 0.4382 0.6526; 0.9644 0.8056 0.6079; 0.9644 0.3056 0.6079; 0.0470 0.0668 0.5910; 0.0470 0.5668 0.5910; 0.5464 0.9366 0.5415; 0.5464 0.4366 0.5415; 0.4661 0.6941 0.5239; 0.4661 0.1941 0.5239; 0.9661 0.5655 0.4761; 0.9661 0.0655 0.4761; 0.0464 0.8230 0.4586; 0.0464 0.3230 0.4586; 0.5468 0.6928 0.4091; 0.5468 0.1928 0.4091; 0.4642 0.4540 0.3921; 0.4642 0.9540 0.3921; 0.9643 0.3214 0.3475; 0.9643 0.8214 0.3475; 0.0325 0.5816 0.3225; 0.0325 0.0816 0.3225; 0.5192 0.4551 0.2806; 0.5192 0.9551 0.2806; 0.4711 0.7111 0.2693; 0.4711 0.2112 0.2693"}}, "run_times": ["a crystal's r²SCAN+rVV10 relaxation in VASP, with steps from PET-MAD (12 atoms): 473 s on 16 vCPUs (AMD EPYC).", "a search of the faces with the learned potential PET-MAD, 6 runs (48 to 96 atoms): 101 to 563 s each on 16 vCPUs (AMD EPYC, Intel Xeon).", "a film's r²SCAN+rVV10 relaxation in VASP, with steps from PET-MAD (48 atoms): 478 s on 16 vCPUs (AMD EPYC).", "a film's r²SCAN+rVV10 relaxation in VASP, with steps from PET-MAD (96 atoms): 2,010 s on 32 vCPUs (AMD EPYC).", "relaxations with the learned potential PET-MAD, 4 runs (48 to 96 atoms): 35 to 92 s each on 8 vCPUs (AMD EPYC).", "a film's single points in VASP, in r²SCAN+rVV10, r²SCAN, PBEsol and the LDA, with Bader's charges by critic2 (96 atoms): 1,688 s on 32 vCPUs (AMD EPYC).", "a film's one-shot HSE06 single point in VASP, after one in r²SCAN+rVV10 (96 atoms): 882 s on 32 vCPUs (AMD EPYC).", "a crystal's single points in VASP, in r²SCAN+rVV10, r²SCAN, PBEsol and the LDA, with Bader's charges by critic2 (24 atoms): 314 s on 8 vCPUs (AMD EPYC).", "a crystal's one-shot HSE06 single point in VASP, after one in r²SCAN+rVV10 (24 atoms): 97 s on 16 vCPUs (Intel Xeon).", "a crystal's single points in VASP, in r²SCAN+rVV10, r²SCAN, PBEsol and the LDA, with Bader's charges by critic2 (12 atoms): 176 s on 16 vCPUs (AMD EPYC).", "a crystal's one-shot HSE06 single point in VASP, after one in r²SCAN+rVV10 (12 atoms): 135 s on 8 vCPUs (AMD EPYC)."]}